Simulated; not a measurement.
{"formula": "C12H10O2S2", "space_group": "P2_1/c", "property": "effective masses", "method": {"name": "r²SCAN+rVV10 without spin–orbit coupling or phonons, as the bare bands' conductivity masses, averaged over each edge's carriers at 300 K", "program": "The DFT code and BoltzTraP2 26.3.1"}, "notes": ["A carrier's mass is the harmonic mean over directions.", "The distance to the next band is the least at one k-point, among the states within 0.1 eV of the edge.", "A density-of-states mass gives the effective density of states at 300 K, and can lie under the conductivity mass where a band isn't parabolic.", "Values are capped at 50 mₑ. A heavier mass is only rough, and the interpolation's noise can make it far too light.", "Coordinates of k are in the reciprocal axes of the conventional cell."], "caution": "Some of these results are doubtful; see the notes after them.", "structure": {"cell": {"a": 9.324, "b": 4.941, "c": 13.679, "beta": 122.14}, "sites": [["C", "4e", 0.0717, 0.0894, 0.006], ["C", "4e", 0.1532, 0.221, 0.6008], ["C", "4e", 0.2542, 0.5581, 0.2745], ["C", "4e", 0.2741, 0.0299, 0.6154], ["C", "4e", 0.3288, 0.6296, 0.2144], ["C", "4e", 0.3413, -0.004, 0.5386], ["H", "4e", 0.2386, 0.5322, 0.949], ["H", "4e", 0.2731, 0.6464, 0.3527], ["H", "4e", 0.4086, 0.1779, 0.5392], ["H", "4e", 0.4201, 0.7915, 0.2397], ["H", "4e", 0.4276, 0.6765, 0.0671], ["O", "4e", 0.1127, 0.0678, 0.9345], ["S", "4e", 0.1136, 0.1988, 0.7109]], "relaxed_in": "r²SCAN+rVV10", "starting_structure": "a measured one from the Crystallography Open Database"}, "values": {"electron_mass_mₑ": 1.9, "electron_masses_by_direction_mₑ": {"along b": 0.88, "along c": 2.2, "normal to the bc plane": 48}, "electron_density_of_states_mass_mₑ": 2.8, "effective_density_of_conduction_states_at_300_K_per_cm3": 1.2e+20, "conduction_bottom_at": "zone-boundary point k = (0.5, 0, 0)", "distance_to_the_next_conduction_band_eV": 0.01, "hole_mass_mₑ": 49, "hole_masses_by_direction_mₑ": {"along b": 32, "at 10° from c": "over 50", "at 10° from the normal to the bc plane": "over 50"}, "hole_density_of_states_mass_mₑ": 24, "effective_density_of_valence_states_at_300_K_per_cm3": 3e+21, "valence_top_at": "zone-boundary point k = (0.5, 0.5, −0.5)", "distance_to_the_next_valence_band_eV": 0.0}, "ground_state": {"method": "r²SCAN+rVV10", "program": "dft", "energy_above_hull_meV_per_atom": 209, "magnetic_order": "none"}, "notes_on_the_results": {"notes": ["Holes, whose edge lies at the zone-boundary point k = (0.5, 0.5, −0.5): 32.4 mₑ along b, 55 at 10° from c and 86 at 10° from the normal to the bc plane, with a harmonic mean of 49.5. Their density-of-states mass, with all bands and valleys, is 24.3 mₑ. Two bands meet at the edge, to within 5 meV.", "HSE06 puts the valence top at zone-boundary point k = (0.5, 0, 0), so the holes' masses may differ from these.", "The remaining notes are on the crystal's structure and ground state.", "Its volume ends 9% smaller than in the measured structure from which it began. The calculation leaves out thermal and zero-point expansion.", "In our tests on crystals of molecules, so narrow a gap in r²SCAN+rVV10 was typically 25 to 40% narrower than HSE06's, which may itself be too narrow."], "on_the_method": {"known_error": "We have no test on crystals of molecules or on bands as narrow as its holes', whose masses depend strongly on the functional, and whose real carriers often hop as small polarons."}}, "run_times": {"this_property": ["r²SCAN+rVV10 single point with band energies, 6 runs (52 atoms, 24 k-points): from 7 s (bands at 33 k-points) to 34 s (bands at 320 k-points) on 16 vCPUs (AMD EPYC), summing to 2.0 min.", "BoltzTraP2, band interpolation and Boltzmann transport (52 atoms, 10 bands, 424 irreducible k-points): 13 s on 4 vCPUs (AMD EPYC).", "Together these used 33 vCPU-minutes."]}}